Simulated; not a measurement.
{"formula": "CsYGe2Cl8", "space_group": "P-1", "property": "spin–orbit splittings at the band edges", "method": {"name": "r²SCAN with spin–orbit coupling", "program": "dft", "known_error": "In our tests on 11 semiconductors with no atom heavier than tellurium, r²SCAN's split-off energies were typically 5% under the measured ones (in Carrier and Wei, arXiv:cond-mat/0403409), while its gaps are usually too narrow, and its spin splittings have had only one test against measurement (Sakano et al., arXiv:1205.3005)."}, "notes": ["The bands, and so the gap, were made self-consistent with spin–orbit coupling, with no atom moved.", "The crystal has an inversion, which with time reversal keeps every level twofold, so no band's spins are split.", "Coordinates of k are in the reciprocal axes of the conventional cell.", "The remaining notes are on the crystal's structure and ground state.", "The gap of a halide in r²SCAN+rVV10 is typically 25 to 35% too narrow, by our tests."], "caution": "The crystal's structure or ground state is in some doubt; see the notes after the results.", "structure": {"cell": {"a": 5.932, "b": 7.268, "c": 8.961, "alpha": 84.02, "beta": 103.74, "gamma": 100.72}, "sites": [["Cs", "1a", 0, 0, 0], ["Y", "1b", 0, 0, 0.5], ["Ge", "2i", 0.4438, 0.6304, 0.3061], ["Cl", "2i", 0.0892, 0.7154, 0.3619], ["Cl", "2i", 0.2039, 0.2505, 0.3282], ["Cl", "2i", 0.3056, 0.628, 0.0515], ["Cl", "2i", 0.3853, 0.0213, 0.7235]], "relaxed_in": "r²SCAN+rVV10", "starting_structure": "a calculated one from the Alexandria database"}, "values": {"r²SCAN_gap_without_the_coupling_eV": 3.7, "r²SCAN_gap_with_the_coupling_eV": 3.69, "valence_top_at": "near k = (0.5, 0, −0.01)", "conduction_bottom_at": "near k = (0.5, 0, −0.01)", "valence_spin_splitting_meV": 0, "valence_spin_splitting_coefficient_α_eV_Å": 0, "conduction_spin_splitting_meV": 0, "conduction_spin_splitting_coefficient_α_eV_Å": 0}, "ground_state": {"method": "r²SCAN+rVV10", "program": "dft", "energy_above_hull_meV_per_atom": 65, "magnetic_order": "none"}, "notes_on_the_results": {"notes": ["Without the coupling, neither edge is a threefold level that lies clear of the other bands, so no split-off energy is given.", "The remaining notes are on the crystal's structure and ground state.", "The crystal's relaxation moved far from the starting structure."]}, "run_times": {"this_property": ["r²SCAN single point (12 atoms, 30 k-points): 16 s on 4 vCPUs (Intel Xeon).", "r²SCAN single point (12 atoms, 120 k-points): 8 s on 16 vCPUs (AMD EPYC).", "r²SCAN single point with band energies (12 atoms, 30 k-points, bands at 76 k-points): 6 s on 16 vCPUs (AMD EPYC).", "r²SCAN single point with band energies (12 atoms, 30 k-points, bands at 22 k-points): 15 s on 4 vCPUs (Intel Xeon).", "r²SCAN+SOC single point with band energies (12 atoms, 30 k-points, with a search for the band edges over many further k-points): 38 s on 16 vCPUs (Intel Xeon).", "Together these used 16 vCPU-minutes."]}}